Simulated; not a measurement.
{"formula": "NiRh2PtAl4", "space_group": "R-3m", "property": "orbital make-up of the electronic states", "method": {"name": "r²SCAN, with Löwdin's projections of the states", "program": "our DFT code", "known_error": "In our tests on 61 crystals, our DFT code and VASP agreed within 0.05 eV on a centre and 1 point on a share nine times in ten, but another choice of orbitals often changes a share by 10 to 60% of itself, and typically moves a centre by 0.1 eV, or by 0.3 for an early metal's d and 0.7 for a metal's p."}, "notes": ["Our DFT code projects the states on free atoms' orbitals, made orthogonal by Löwdin's method, and our own script averages over energy, so counts and shares are approximate.", "A shell's centre is the mean energy of the middle 80% of its filled states, over all its element's atoms, and its marks are the means around their 10% and 90% points. Its count includes its share of the bonds, so a formally empty shell has one too.", "Energies are from the Fermi level, and states are counted down to −12 eV, or −17 for Al 3p. A shell may have gaps between its marks, so its centre is a mean and needn't be a level. Weight in a distant band can pull a mark far out, and the centre too.", "Densities of states are of both spins, and are converged to about 5%, except beside narrow peaks and in dips. Those at the Fermi level are averaged over about 0.1 eV, so beside a steep edge they take in its tail.", "The rest of the states lies in shells that aren't named, such as most elements' outer s, or in no orbital, as between the atoms. Most metals' empty p shells aren't projected on, so their neighbours' counts and shares take in part of that weight.", "These states are calculated without spin–orbit coupling, which would split Pt 5d."], "caution": "The crystal's structure or ground state is in some doubt; see the notes after the results.", "values": {"filled_shells": {"Ni 3d": {"electrons_per_atom": 9.0, "centre_eV": -2.31, "lower_mark_eV": -3.9, "upper_mark_eV": -1.1}, "Rh 4d": {"electrons_per_atom": 8.6, "centre_eV": -3.38, "lower_mark_eV": -6.0, "upper_mark_eV": -1.5}, "Pt 5d": {"electrons_per_atom": 9.0, "centre_eV": -4.81, "lower_mark_eV": -6.9, "upper_mark_eV": -2.6}, "Al 3p": {"electrons_per_atom": 2.2, "centre_eV": -4.84, "lower_mark_eV": -8.6, "upper_mark_eV": -1.4}}, "states_at_the_fermi_level_per_eV_per_atom": 0.59, "mean_states_per_eV_per_atom_in_ranges_from_the_fermi_level": {"−1.5 to 0 eV": 0.32, "−0.3 to 0 eV": 0.59, "0 to 0.3 eV": 0.45, "0 to 1.5 eV": 0.33}, "shares_at_the_fermi_level_percent": {"Rh 4d": 33, "Ni 3d": 26, "Al 3p": 24, "Pt 5d": 6, "the rest": 10}, "states_at_the_fermi_level_per_eV_per_atom_of_its_element": {"Ni 3d": 1.24, "Rh 4d": 0.78, "Pt 5d": 0.3, "Al 3p": 0.28}}, "structure": {"cell": {"a": 4.209, "c": 20.655}, "sites": [["Ni", "3a", 0, 0, 0], ["Rh", "6c", 0, 0, 0.2491], ["Pt", "3b", 0, 0, 0.5], ["Al", "6c", 0, 0, 0.1208], ["Al", "6c", 0, 0, 0.3715]], "relaxed_in": "r²SCAN", "starting_structure": "a calculated one from the Alexandria database"}, "ground_state": {"method": "r²SCAN", "program": "our DFT code", "energy_above_hull_meV_per_atom": 70, "magnetic_order": "antiferromagnetic", "kind_of_order_is_decided_in_this_method": false}, "notes_on_the_results": {"notes": ["Within 1.5 eV of the Fermi level the density of states, per eV and atom and averaged over about 0.1 eV, is highest (0.62) at −0.30 eV. It stays above half of that from −0.47 to +0.38 eV. Within 1.5 eV of the Fermi level it is lowest (0.19) at −0.75 eV.", "The remaining notes are on the crystal's structure and ground state.", "The magnetic order is undecided, since the lowest states are too close to rank with confidence. Only some starts reach its moments, and DFT often gives such a metal moments that the real one lacks, so this one's may not be real."]}, "run_times": {"this_property": ["Our DFT code, r²SCAN single point with density of states (16 atoms, 10×10×10 k-mesh, 18×18×18 k-mesh for the density of states, spin-polarised): 90 s on 16 vCPUs (AMD EPYC)."]}}